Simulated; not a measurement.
{"formula": "Rb2B2Se7", "space_group": "C2/c", "property": "spin–orbit splittings at the band edges", "method": {"name": "r²SCAN with spin–orbit coupling", "program": "dft", "known_error": "In our tests on 11 semiconductors with no atom heavier than tellurium, r²SCAN's split-off energies were typically 5% under the measured ones (in Carrier and Wei, arXiv:cond-mat/0403409), while its gaps are usually too narrow, and its spin splittings have had only one test against measurement (Sakano et al., arXiv:1205.3005)."}, "notes": ["The bands, and so the gap, were made self-consistent with spin–orbit coupling, with no atom moved.", "The crystal has an inversion, which with time reversal keeps every level twofold, so no band's spins are split.", "Coordinates of k are in the reciprocal axes of the conventional cell.", "The remaining notes are on the crystal's structure and ground state.", "The gap in r²SCAN+rVV10 is typically 20 to 30% too narrow, by our tests."], "values": {"r²SCAN_gap_without_the_coupling_eV": 2.13, "r²SCAN_gap_with_the_coupling_eV": 2.12, "valence_top_at": "near k = (0.17, 0, 0)", "conduction_bottom_at": "near k = (1, 0.33, 0)", "valence_spin_splitting_meV": 0, "valence_spin_splitting_coefficient_α_eV_Å": 0, "conduction_spin_splitting_meV": 0, "conduction_spin_splitting_coefficient_α_eV_Å": 0}, "structure": {"cell": {"a": 15.723, "b": 7.248, "c": 12.388, "beta": 121.09}, "sites": [["Rb", "8f", 0.1046, 0.2312, 0.0197], ["B", "8f", 0.1161, 0.2709, 0.3487], ["Se", "4e", 0, 0.4539, 0.25], ["Se", "8f", 0.0817, 0.014, 0.2671], ["Se", "8f", 0.1301, 0.2917, 0.5218], ["Se", "8f", 0.228, 0.3851, 0.3337]], "relaxed_in": "r²SCAN+rVV10", "starting_structure": "a measured one from the Crystallography Open Database"}, "ground_state": {"method": "r²SCAN+rVV10", "program": "dft", "energy_above_hull_meV_per_atom": 0, "magnetic_order": "none"}, "notes_on_the_results": {"notes": ["Without the coupling, neither edge is a threefold level that lies clear of the other bands, so no split-off energy is given."]}, "run_times": {"this_property": ["r²SCAN single point (22 atoms, 24 k-points): 12 s on 4 vCPUs (AMD EPYC).", "r²SCAN single point (22 atoms, 60 k-points): 13 s on 16 vCPUs (AMD EPYC).", "r²SCAN single point with band energies, 2 runs (22 atoms, 24 k-points): 14 s (bands at 42 k-points) and 21 s (bands at 52 k-points) on 16 vCPUs (AMD EPYC).", "r²SCAN+SOC single point with band energies (22 atoms, 24 k-points, with a search for the band edges over many further k-points): 1.9 min on 16 vCPUs (AMD EPYC).", "Together these used 45 vCPU-minutes."]}}